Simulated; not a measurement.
{"formula": "K2CaMgF6", "space_group": "P4/mmm", "property": "effective masses", "method": {"name": "r²SCAN without spin–orbit coupling or phonons, as the bare bands' conductivity masses, averaged over each edge's carriers at 300 K", "program": "The DFT code and BoltzTraP2 26.3.1", "known_error": "We have no test on bands as narrow as its holes', whose masses depend strongly on the functional, and whose real carriers often hop as small polarons, while in our tests the electrons' masses of 12 semiconductors were 8% off HSE06's."}, "notes": ["A carrier's mass is the harmonic mean over directions.", "The distance to the next band is the least at one k-point, among the states within 0.1 eV of the edge.", "The remaining notes are on the crystal's structure and ground state.", "The gap of a halide in r²SCAN is typically 25 to 35% too narrow, by our tests."], "values": {"electron_mass_mₑ": 0.55, "electron_masses_by_direction_mₑ": {"in the ab plane": 0.54, "along c": 0.55}, "electron_density_of_states_mass_mₑ": 0.54, "effective_density_of_conduction_states_at_300_K_per_cm3": 1e+19, "conduction_bottom_at": "Γ", "distance_to_the_next_conduction_band_eV": 2.14, "hole_mass_mₑ": 9.6, "hole_masses_by_direction_mₑ": {"in the ab plane": 46, "along c": 3.7}, "hole_density_of_states_mass_mₑ": 18, "effective_density_of_valence_states_at_300_K_per_cm3": 1.9e+21, "valence_top_at": "Z", "distance_to_the_next_valence_band_eV": 0.0}, "structure": {"cell": {"a": 5.897, "c": 4.265}, "sites": [["K", "2e", 0, 0.5, 0.5], ["Ca", "1a", 0, 0, 0], ["Mg", "1c", 0.5, 0.5, 0], ["F", "1b", 0, 0, 0.5], ["F", "1d", 0.5, 0.5, 0.5], ["F", "4j", 0.2653, 0.2653, 0]], "relaxed_in": "r²SCAN", "starting_structure": "a calculated one, made by putting other elements into a structure from the Materials Project or the Crystallography Open Database and relaxing it with the learned potential PET-OMat"}, "ground_state": {"method": "r²SCAN", "program": "dft", "energy_above_hull_meV_per_atom": 32, "magnetic_order": "none"}, "notes_on_the_results": {"notes": ["Two bands meet at the valence top, to within 5 meV."]}, "run_times": {"this_property": ["r²SCAN single point with band energies, 2 runs (10 atoms, 72 k-points): 9 s (bands at 51 k-points) and 17 s (bands at 48 k-points) on 4 vCPUs (Intel Xeon).", "r²SCAN single point with band energies, 3 runs (10 atoms, 72 k-points): from 6 s (bands at 175 k-points) to 14 s (bands at 320 k-points) on 16 vCPUs (Intel Xeon), summing to 27 s.", "BoltzTraP2, band interpolation and Boltzmann transport (10 atoms, 5 bands, 234 irreducible k-points): 5 s on 4 vCPUs (Intel Xeon).", "Together these used 9.3 vCPU-minutes."]}}